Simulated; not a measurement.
{"formula": "Cs2TmLuS4", "space_group": "P-3m1", "property": "band gap", "method": {"name": "HSE06, without phonons or spin–orbit coupling", "program": "our DFT code", "known_error": "In our tests on six semiconductors with 4f electrons in the core, HSE06's gap was narrower than the measured one, mostly an edge of absorption, by 0.35 eV on average and by up to 0.6."}, "notes": ["Real 4f levels can lie within the gap, and absorb light below it.", "The remaining notes are on the crystal's structure and ground state.", "Tm is calculated as trivalent, with its 4f electrons held in the core, so their moment and levels are left out. Its PAW file is pslibrary's, regenerated with an added f projector that was set by agreement with VASP.", "Tm's empty 4f level may really lie below the conduction band, and narrow the gap."], "values": {"band_gap_eV": 3.05, "gap_type": "indirect", "valence_top_at": "Γ", "conduction_bottom_at": "M", "least_direct_gap_eV": 3.87, "least_direct_gap_at": "M"}, "structure": {"cell": {"a": 3.983, "c": 15.968}, "sites": [["Cs", "2d", "1/3", "2/3", 0.2505], ["Tm", "1a", 0, 0, 0], ["Lu", "1b", 0, 0, 0.5], ["S", "2d", "1/3", "2/3", 0.5898], ["S", "2d", "1/3", "2/3", 0.9092]], "relaxed_in": "r²SCAN+rVV10", "starting_structure": "a calculated one from the Open Quantum Materials Database"}, "ground_state": {"method": "r²SCAN+rVV10", "program": "our DFT code", "energy_above_hull_meV_per_atom": 0, "band_gap_eV": 2.43, "magnetic_order_without_4f_moments": "none"}, "run_times": {"this_property": ["Our DFT code, HSE06 single point with band energies (8 atoms, 72 k-points, bands at 1 k-point): 53 s on 16 vCPUs (Intel Xeon)."]}}